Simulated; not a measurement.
{"formula": "Co4AmO8", "space_group": "C2/m", "property": "magnetic ground state among collinear orders", "method": {"name": "r²SCAN+U (U = 2.3 eV on Co)", "program": "dft", "known_error": "On oxides and halides with a U in our tests, it told rightly whether a magnet has a net moment or is an antiferromagnet in 158 of 184, missed measured ordered moments by 0.3 μB on average, and gave an order to 10 of 11 that really have none."}, "notes": ["The moments are spins alone, and a site's is that within a sphere whose radius is about 0.4 of its atom's shortest bond.", "A label such as Co2 counts that element's sites, in the structure's order.", "The values with spin–orbit coupling rest on a further run, with no atom moved and the spins started along c. All the others leave it out.", "The polarisation is averaged over about 0.1 eV.", "Nearly all the compounds of Am from which the hull is built are copies of like elements' compounds, so a missing competing phase is likelier than usual.", "A partly filled 5f shell has several states in r²SCAN, and a calculation can end in one that is up to 0.1 eV per atom above the lowest, with another gap and another ranking of the magnetic orders. In our tests against measurement, r²SCAN bound trivalent americium too weakly, by about 0.8 eV for each Am atom, and tetravalent by 0.4. So it can make americium divalent where it really isn't.", "The moments on americium are the spins alone, without the orbital moment. In trivalent americium, the usual kind, the orbital moment cancels the spin, so americium may really have no moment.", "The fillings of the 5f orbitals in these states weren't compared, so some of the difference between them may not be a coupling of the spins."], "caution": "Some of these results are doubtful; see the notes after them.", "values": {"magnetic_order": "ferromagnetic", "kind_of_order_is_decided_in_this_method": true, "net_moment_μB_per_formula_unit": 5.0, "magnetisation_T": 0.4, "site_moments_μB": {"Co2": 0.03, "Co1": -0.05, "Co3": -0.03, "Am": 4.89, "O3": -0.06}, "spin_polarisation_at_fermi_level_percent": 90, "whole_band_gap_of_the_insulating_spin_eV": 1.73, "with_spin_orbit": {"sizes_of_spin_moments_μB": {"Am": 4.65}, "net_spin_moment_μB_per_formula_unit": 4.86}, "without_it_on_the_same_k_points": {"sizes_of_spin_moments_μB": {"Am": 4.89}, "net_spin_moment_μB_per_formula_unit": 5.0}, "list_of_orders": [{"order": "parallel spins", "energy_meV_per_magnetic_atom": 0}, {"order": "spins opposed in none of the Co2–Co3 pairs at 2.81 Å, half of the Am–Co3 pairs at 3.11 Å, half of the Am–Co2 pairs at 4.16 Å and half at 4.23 Å (1.5 to 2.3 μB on only 3/4 of the Co)", "energy_meV_per_magnetic_atom": 1485}, {"order": "spins opposed in all of the Co2–Co3 pairs at 2.81 Å, all of the Co1–Co3 pairs at 2.81 Å, all of the Am–Co3 pairs at 3.11 Å, none of the Am–Co2 pairs at 4.16 Å and none at 4.23 Å (2.1 to 2.9 μB on Co)", "energy_meV_per_magnetic_atom": 3403}, {"order": "spins opposed in none of the Co2–Co3 pairs at 2.81 Å, all of the Co1–Co3 pairs at 2.81 Å, all of the Am–Co3 pairs at 3.11 Å, all of the Am–Co2 pairs at 4.16 Å and all at 4.23 Å (1.8 to 2.8 μB on Co)", "energy_meV_per_magnetic_atom": 4001}, {"order": "Am opposed to Co (spins opposed in none of the Co2–Co3 pairs at 2.81 Å, none of the Co1–Co3 pairs at 2.81 Å, all of the Am–Co3 pairs at 3.11 Å, all of the Am–Co2 pairs at 4.16 Å and all at 4.23 Å) (1.8 to 2.9 μB on Co)", "energy_meV_per_magnetic_atom": 4188}]}, "structure": {"cell": {"a": 9.733, "b": 5.626, "c": 6.119, "beta": 120.51}, "sites": [["Co", "2a", 0, 0, 0], ["Co", "2b", 0, 0.5, 0], ["Co", "4e", 0.25, 0.25, 0], ["Am", "2c", 0, 0, 0.5], ["O", "4i", 0.2253, 0, 0.1839], ["O", "4i", 0.2711, 0, 0.8082], ["O", "8j", 0.0233, 0.2459, 0.8085]], "relaxed_in": "r²SCAN+U (U = 2.3 eV on Co)", "starting_structure": "a guess, made by putting other elements into another crystal's structure, with its cell estimated from like compounds, by learned potentials and a fit to DFT's volumes"}, "ground_state": {"method": "r²SCAN+U", "program": "dft", "energy_above_hull_meV_per_atom": 150}, "notes_on_the_results": {"notes": ["By their coarse meshes of k-points, the list's energies can be several meV off.", "The crystal's relaxation began in space group R-3m with 13 atoms in the primitive cell, and didn't keep that symmetry.", "This is the lowest state found from 30 collinear starts. The list's distances and energies, per Am, are from rougher runs with fewer k-points, on the structure relaxed from parallel spins. With the two compared states relaxed and with the full k-points, the best other state (spins opposed in all of the Am–Co2 pairs at 4.16 Å and all at 4.23 Å) lies 175 meV per Am higher. The list leaves out further states, from +3451 up.", "The best other state has relaxed into a structure that differs from the ground state's by a strain of up to 2.1% and shifts of up to 0.08 Å. A start with parallel spins that is relaxed from there reaches no clearly lower form.", "A run that starts from free atoms' orbitals, with high parallel spins, ends instead in another metallic state. Before DFT's relaxation, which may have begun from a structure that a learned potential had relaxed, that lies 18 meV per atom above the lowest state that a search of the orbitals finds.", "It is a half-metal, with its gap in the minority spin. The polarisation's average reaches an edge of that gap, so the polarisation isn't a half-metal's 100% in the other spin, and the crystal may only be near one. r²SCAN puts the filled 5f levels of americium too high and the empty ones too low, which can close a gap, and then makes its magnetic order and spin polarisation unreliable.", "The crystal comes out as a metal with its U, which suits insulators: a U favours moments, and an order of charges or orbitals that would open a gap can be missed.", "Spin–orbit coupling takes the ground state's density of states at the Fermi level from 0.33 to 0.26 per eV per atom."]}}